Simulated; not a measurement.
{"formula": "Nb3Se5Cl7", "space_group": "P2_1/m", "property": "relaxed structure and ground state", "method": {"name": "BLYP", "program": "dft", "in_general": "The crystal is relaxed with density functional theory in a plane-wave PAW code, using BLYP, a GGA functional, with spin. DFT starts from a learned potential's guess (PET-MAD or PET-OMat) where that lies near the starting structure, and from the starting structure too where the guess goes far. A few collinear magnetic orders are tried wherever a moment survives, and the relaxation keeps the starting symmetry unless such an order lowers it. All this is at 0 K, for perfectly ordered crystals, without zero-point energy, spin–orbit coupling, a Hubbard U or long-range dispersion forces."}, "caution": "Some of these results are doubtful; see the notes after them.", "structure": {"cell": {"a": 13.891, "b": 12.926, "c": 12.566, "beta": 83.21}, "sites": [["Nb", "2e", 0.2801, 0.25, -0.2107], ["Nb", "4f", 0.4682, 0.1097, 0.5218], ["Se", "2e", 0.1144, 0.25, 0.8247], ["Se", "4f", 0.3684, 0.5274, 0.4196], ["Se", "4f", 0.4867, -0.0307, 0.6747], ["Cl", "2e", 0.3757, 0.25, 0.4246], ["Cl", "2e", 0.4845, 0.25, 0.6743], ["Cl", "2e", 0.5978, 0.25, 0.4427], ["Cl", "4f", 0.2907, 0.3841, 0.6353], ["Cl", "4f", 0.3304, 0.1174, -0.1025]], "relaxed_in": "BLYP", "starting_structure": "a measured one from the Crystallography Open Database", "before_relaxation": {"space_group": "P2_1/m", "cell": {"a": 7.599, "b": 12.675, "c": 8.051, "beta": 106.27}, "sites": [["Nb", "2e", 0.0939, 0.25, 0.0223], ["Nb", "4f", 0.4767, 0.11, 0.4392], ["Se", "2e", 0.0697, 0.25, 0.7369], ["Se", "4f", 0.213, 0.5303, 0.3756], ["Se", "4f", 0.315, 0.0265, 0.657], ["Cl", "2e", 0.2108, 0.25, 0.375], ["Cl", "2e", 0.5545, 0.25, 0.6819], ["Cl", "2e", 0.6762, 0.25, 0.3532], ["Cl", "4f", 0.1094, 0.6164, 0.9596], ["Cl", "4f", 0.354, 0.1182, 0.0983]]}}, "values": {"volume_Å3_per_atom": 74.68, "density_g_per_cm3": 1.37, "formation_energy_eV_per_atom": -1.065, "band_gap_eV": 1.23, "least_direct_gap_eV": 1.23, "magnetic_order": "none"}, "measured": ["The calculation began from the structure of COD 1525157 (Rijnsdorp and Jellinek, Journal of Solid State Chemistry 28, 149, 1979)."], "notes_on_the_results": {"notes": ["Relaxed Nb₃Se₅Cl₇: space group P2_1/m, 30 atoms in the primitive cell, 74.68 Å³ per atom, 1.37 g/cm³", "Neighbours: Nb1 has 1 Se at 2.29 Å and 5 Cl (2 at 2.34, 2 at 2.59 and 1 at 3.03 Å) [NbSeCl₅ octahedron, uneven bonds, angles 71 to 104°]. Nb2 has 4 Cl at 2.61 to 2.70 Å, 4 Se (1 at 2.67, 2 at 2.68 and 1 at 2.69 Å) and 1 Nb at 3.00 Å. Se1 has 1 Nb at 2.29 Å. Se2 and Se3 have 1 Se at 2.33 Å and 2 Nb at 2.67 to 2.69 Å. Cl1 and Cl3 have 2 Nb at 2.61 to 2.66 Å (86 to 88° apart). Cl2 has 3 Nb (2 at 2.67 and 1 at 3.03 Å, the nearest two 86° apart). Cl4 has 2 Nb at 2.59 and 2.70 Å (112° apart). Cl5 has 1 Nb at 2.34 Å.", "The strongest bonds, judged by their lengths, form chains, and the shortest contact between those is Se–Cl at 6.31 Å.", "DFT ends in this structure from a learned potential's guess, which lay near the starting structure.", "Formation energy: −1.065 eV per atom, from bcc Nb (space group Im-3m), trigonal Se (space group P3_121) and Cl₂ molecules.", "Magnetism: no moments. No lower state came from starting with parallel or opposed spins.", "Band gap (BLYP): 1.23 eV, direct, at the zone-boundary point k = (0.5, 0, 0). The valence bands are as high at the zone-boundary point k = (0.5, 0, 0.5), to within 0.01 eV. Here k is in the reciprocal axes of the conventional cell."], "on_the_method": {"caveats": ["Its layers, chains or molecules are all but unbound in this functional, so its volume probably depends on where the relaxation stopped."]}}, "run_times": {"this_calculation": ["BLYP single point, 3 runs (30 atoms): from 15 s (4 k-points, light settings) to 34 s (4 k-points, spin-polarised, light settings) on 4 vCPUs (AMD EPYC), summing to 80 s.", "BLYP relaxation, 3 runs (30 atoms): from 14 s (6 k-points, 2 steps) to 1.8 min (12 k-points, 28 steps) on 16 vCPUs, summing to 3.0 min.", "BLYP single point with band energies, 2 runs (30 atoms, 6 k-points): 28 s (bands at 35 k-points) and 43 s (bands at 49 k-points) on 16 vCPUs (AMD EPYC).", "Together these used 72 vCPU-minutes."]}}